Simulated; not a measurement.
{"what": "One He atom of 8 eV hits bare W(100), along the normal, as an ion from a plasma would", "aimed_at": "point 11 of an evenly scattered sequence", "series": "Other records change one of the energy, the projectile, the angle, the aim and the surface.", "method": "Born–Oppenheimer dynamics on r²SCAN forces from plane-wave PAW DFT in VASP, at a cutoff of 400 eV, with the PAW files W_sv_GW and He_GW, one k-point off Γ, Gaussian smearing of 0.2 eV and no dipole correction. Our script moved the atoms by velocity Verlet, with a varying time step. The slab was relaxed in r²SCAN, to forces of 0.04 eV/Å, and starts at rest, with no thermal or zero-point motion. The He arrives as a neutral atom with 8 eV far from the surface, and stands for an ion that has been neutralised on its way in. The atoms at the slab's back are on weak springs, with friction and a mass of at least 16 daltons, so that they take up the shock as a deep solid would. Atoms over 3.6 Å to the side of the first contact have a weaker friction, which takes up what would have spread sideways, unless the projectile has touched them or they're off their sites. Spin-polarised states are tried as atoms come loose, but only for H and for those with two or more unpaired electrons when free, and not always for fast ones, which can be taken out from 1 Å beyond a bond's length. If a trial's state is lower, and the atom or group that gains the moment is loose, that gets the difference back as motion, having been pulled back by too high a state. Otherwise the difference is lost. Whatever comes clear of the slab is taken out of the cell, and its energy is corrected for the rest of its way by calculating it and the slab apart. The run ends 60 fs after the last atom had 1 eV or was on its way out, or at a limit of time or steps. It goes on for up to 510 fs after the hardest collision while a halogen, or a projectile heavier than He, is driven in and most of the energy is potential, since it may then rebound. If a bond has changed, an atom other than H is over 2 Å from its place, or the slab has gained or lost an atom, it's then relaxed with its back held, which is a sudden quench.", "surface": "The slab was cut from the bulk crystal, with 7 atomic layers. The lowest 2 are held at the bulk's places. The cell is narrower than the usual one, in which the electrons converged too slowly. That should matter little, since He of this energy hardly moves W. For this impact it was thickened by 1.6 Å of its crystal. The cell is W₆₄, over 80 Å², and 11.1 Å thick. Here only 8 atoms count as its back, and the rest are free. In r²SCAN its top layer relaxed into the c(2×2) zigzag, with its atoms 0.28 Å to either side of their ideal places.", "known_errors": "This is one trajectory, and no yield or mean. The first collision changes smoothly with the aim and the energy, but what leaves and what damage stays can change wholly with a shift of a few tenths of an Å, as a real surface's vibrations would bring. The surface is undamaged, where one under a plasma is soon disordered. The electrons stay in their ground state, so an ion's neutralisation energy and any heating of the electrons are left out. Along the part of its path that lies no more than 1 Å outside the slab, Lindhard and Scharff's formula puts the projectile's loss to them at 0.2 eV (2% of its energy), which is only a rough guide for so slow an atom. The usual cells' sizes and frictions were tested with the learned potential NEP89 and a ZBL repulsion, on 780 impacts of Ar at 25 to 75 eV on 13 surfaces, against cells of about 800 to 1,500 atoms, which for the amorphous ones were wider but no deeper. The projectile's fate was the same in 97%, and the energy that it kept differed by a mean 0.4% of the impact's. Where either cell lost an atom off its top, both lost as many in about 70%. The counts of broken bonds differed by 28% of their mean. In r²SCAN this method passed our check against measured scattering and trapping of noble gases on Pt and W, which doesn't test damage or sputtering. For Xe of 4 to 14 eV on Pt(111), the 89 of 96 trajectories that left at the measured angles lost a mean 47% of their energy, against 53% measured at 800 K (Rettner, Barker and Bethune, Phys. Rev. Lett. 67, 2183 (1991), read off a later replot). Their mean error was 11% of the loss, and 34% of its larger changes, of which 94% had the right sign. That met the mark that we had set beforehand. Of He atoms of 8, 15 and 25 eV on W(100), in a narrower cell of 64 atoms with the c(2×2) reconstruction, 0 of 32, 4 of 32, 9 of 32 weren't reflected, which a thin slab and a short run overstate, against 1%, 6%, 20% measured (van Gorkum and Kornelsen, Radiat. Eff. 52, 25 (1980)). That met the mark that we had set beforehand.", "depths": "Depths count down from the host's top, which is the highest atom of its own elements in the slab at rest, outside any loose molecule, and are negative above that. Bonds are judged by distance.", "first_atoms_near_the_line_of_flight_in_r²SCAN": [{"atom": "W", "depth_Å": 0.0, "off_the_line_by_Å": 1.21, "bonded_to": "9 W", "its_shortest_bond_Å": 2.49, "Bader_charge_e": -0.11}, {"atom": "W", "depth_Å": 0.0, "off_the_line_by_Å": 1.58, "bonded_to": "9 W", "its_shortest_bond_Å": 2.49, "Bader_charge_e": -0.11}, {"atom": "W", "depth_Å": 1.5, "off_the_line_by_Å": 1.47, "bonded_to": "13 W", "its_shortest_bond_Å": 2.49, "Bader_charge_e": 0.07}, {"atom": "W", "depth_Å": 1.5, "off_the_line_by_Å": 1.77, "bonded_to": "13 W", "its_shortest_bond_Å": 2.49, "Bader_charge_e": 0.07}], "outcome_in_r²SCAN": "The He is reflected, and keeps 7.03 eV (87.8% of its energy). Nothing else leaves within 111 fs. No bond is left broken or new.", "the_trajectory_in_r²SCAN": {"fs": 111, "steps": 75, "the_projectile's_greatest_depth_Å": -0.45, "its_closest_approaches_Å": {"W": 1.36}, "what_came_clear": [{"what": "He", "through": "the top", "clear_after_fs": 47, "kinetic_energy_far_away_eV": 7.03, "degrees_from_the_normal": 34, "turned_by_degrees": 146, "cost_of_the_rest_of_its_way_when_taken_out_eV": -0.01}], "greatest_kinetic_energy_of_one_of_the_slab's_atoms_eV": {"W": {"in_the_trajectory": 0.49, "from_a_head-on_collision_of_two_free_atoms": 0.67}}, "where_the_energy_is_at_the_end_eV": {"the_motion_of_all_that_left": 7.03, "the_motion_of_all_that_stayed": 0.24, "potential_energy": 0.64, "taken_up_by_friction": 0.07, "lost_by_the_total's_error": 0.02}, "some_steps": {"columns": ["fs", "the projectile's depth, Å", "its kinetic energy, eV", "its nearest atom, Å", "the slab's kinetic energy, eV", "the potential energy, eV"], "rows": [[0.7, -3.27, 7.95, "W 3.49", 0.0, 0.05], [4.0, -2.62, 7.81, "W 2.89", 0.0, 0.19], [7.4, -1.97, 7.44, "W 2.31", 0.0, 0.55], [10.9, -1.33, 6.38, "W 1.79", 0.0, 1.62], [16.1, -0.61, 2.1, "W 1.43", 0.08, 5.86], [20.4, -0.45, 0.46, "W 1.36", 0.35, 7.25], [24.3, -0.64, 3.18, "W 1.60", 0.71, 4.12], [28.8, -1.14, 5.55, "W 1.94", 0.85, 1.63], [32.7, -1.67, 6.38, "W 2.37", 0.86, 0.79], [36.3, -2.2, 6.77, "W 2.88", 0.84, 0.4], [43.4, -3.28, 7.01, "W 3.55", 0.77, 0.22], [47.0, -3.82, 7.02, "W 3.97", 0.73, 0.24], [92.9, null, null, null, 0.26, 0.67]]}}, "the_hardest_collision": {"about": "The step with the greatest force on the projectile, before anything had left. Its potential energy counts from the slab at rest and the projectile far away, and is a single point in each method on r²SCAN's structures. ", "fs": 20.4, "depth_Å": -0.45, "nearest_atom": "W", "distance_Å": 1.36, "r²SCAN_force_eV_per_Å": 15.8, "the_projectile's_kinetic_energy_eV": 0.46, "potential_energy_eV": {"r²SCAN": 7.25, "r²SCAN+rVV10": 7.2, "PBEsol": 6.84, "RPBE": 7.69}, "the_methods'_spread": "0.85 eV, which is 11% of the impact's energy", "potential_energy_in_tests_eV": {"r²SCAN with a cutoff of 600 eV": 7.2}}, "starting_structure": {"about": "36 atoms at and beneath the first contact, relaxed in r²SCAN. All places are in Cartesian Å, with x and y from the aim, and z from the host's top. The line of flight crosses x = y = 0 at z = 2.00.", "cell": [[0.0, 8.942, 0.0], [-8.942, -4.471, 0.0], [0.0, 0.0, 25.1]], "atoms": ["W -0.88 0.83 0.00", "W 1.33 -0.85 0.00", "W -3.14 -0.85 0.00", "W 3.59 0.83 0.00", "W -0.88 -3.64 0.00", "W 1.33 3.62 0.00", "W -3.14 3.62 0.00", "W 3.60 -3.64 0.00", "W -0.89 -1.17 -1.50", "W 1.35 1.15 -1.50", "W -3.13 1.15 -1.50", "W -0.89 3.30 -1.50", "W 1.34 -3.32 -1.50", "W 3.58 -1.17 -1.50", "W -3.13 -3.32 -1.50", "W 3.59 3.31 -1.50", "W -0.88 1.09 -3.10", "W 1.35 -1.11 -3.10", "W -3.12 -1.11 -3.10", "W -0.88 -3.38 -3.10", "W 1.35 3.36 -3.10", "W 3.59 1.10 -3.10", "W -3.12 3.36 -3.10", "W 3.59 -3.37 -3.10", "W -0.88 -1.12 -4.66", "W 1.35 1.11 -4.66", "W -3.12 1.11 -4.66", "W -0.88 3.35 -4.66", "W 1.35 -3.36 -4.66", "W 3.59 -1.12 -4.66", "W -3.12 -3.36 -4.66", "W 3.59 3.35 -4.66", "W -0.88 1.11 -6.27", "W 1.36 -1.12 -6.27", "W -3.11 -1.12 -6.27", "W -0.88 -3.36 -6.27"]}, "run_times": ["r²SCAN relaxation in VASP, 3 runs (64 atoms): 2,251 to 3,655 s each on 32 vCPUs (AMD EPYC).", "single points of a free atom or molecule in VASP, in several spin states (r²SCAN), 2 runs (1 atoms): 33 to 42 s each on 16 vCPUs (AMD EPYC).", "a leg of a r²SCAN trajectory in VASP (65 atoms): 8,283 s on 32 vCPUs (AMD EPYC).", "single points in VASP (r²SCAN, r²SCAN+rVV10, PBEsol, RPBE), 2 runs (64 to 65 atoms): 699 to 1,292 s each on 32 vCPUs (Intel Xeon).", "single points of a free atom or molecule in VASP, in several spin states (r²SCAN, r²SCAN+rVV10, PBEsol, RPBE) (1 atoms): 79 s on 16 vCPUs (AMD EPYC).", "r²SCAN single point in VASP, with Bader's charges by critic2 (64 atoms): 726 s on 32 vCPUs (Intel Xeon).", "single point in VASP (r²SCAN), 2 runs (64 to 65 atoms): 1,214 to 1,729 s each on 32 vCPUs (AMD EPYC, Intel Xeon)."]}